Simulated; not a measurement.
{"formula": "BaMg2PtAg", "space_group": "I4mm", "property": "surface energy and work function", "of": {"face": "(1 0 1)", "terminations": ["Mg, with Ag at 0.62 Å beneath it as cut", "Ba, with Mg at 1.10 Å beneath it as cut"]}, "method": {"name": "r²SCAN on a slab", "program": "dft", "known_error": "In our r²SCAN tests, work functions were 0.2 eV too low on average and up to 0.7 (37 faces of 16 crystals), and five elements' mean surface energies within 21% of measurement; compounds' are untested."}, "notes": ["The surface stress is rough: in our test on one face of a metal, it went from 0.8 to 1.9 N/m with the mesh and the thickness.", "The cut breaks 13.7 Ba–Mg (3.67 to 3.94 Å), 6.8 Ba–Ag (3.46 Å), 6.8 Ba–Pt (3.46 Å), 6.8 Mg–Mg (3.15 Å), 3.4 Mg–Ag (2.88 Å) and 3.4 Mg–Pt (2.69 Å) bonds per nm², for the two new faces together.", "The slab's two sides differ, so its energy and stress are their means, and any pair of numbers is in the order of the terminations.", "The slab is bare and stoichiometric. A learned potential (PET-OMat) chose its cut and starting positions, from which r²SCAN relaxed it, with its middle held. A reconstruction may have been missed, and no other thickness was tried.", "The values leave out spin–orbit coupling."], "structure": {"cell": {"a": 4.459, "c": 12.334}, "sites": [["Ba", "2a", 0, 0, 0], ["Mg", "4b", 0, 0.5, 0.2365], ["Pt", "2a", 0, 0, 0.6146], ["Ag", "2a", 0, 0, 0.3843]], "relaxed_in": "r²SCAN", "starting_structure": "a calculated one from the Open Quantum Materials Database", "slab": {"atoms": 20, "thickness_A": 16.8, "surface_cell": {"a": 4.46, "b": 6.93, "gamma": 108.8}}}, "values": {"mean_surface_energy_J_per_m2": 0.83, "work_function_eV": [3.53, 2.09], "mean_tensile_surface_stress_averaged_over_directions_N_per_m": 0.8, "outer_atoms_move_out_from_slab_middle_A": [{"Mg": -0.21}, {"Ba": -0.16}]}, "ground_state": {"method": "r²SCAN", "program": "dft", "energy_above_hull_meV_per_atom": 45, "magnetic_order": "none"}, "notes_on_the_results": {"notes": ["Another cut of this face gives 0.81 J/m², as the mean of its two sides."]}, "run_times": {"this_property": ["The learned potential PET-OMat, first guess at the structure, which DFT may not use (5 atoms): 11 s on 4 vCPUs (AMD EPYC).", "The learned potential PET-OMat, screening and relaxations of candidate slabs, 4 runs (at most 112 atoms): from 30 s (1 face) to 98 s (12 faces) on 16 vCPUs (AMD EPYC), summing to 3.7 min.", "r²SCAN relaxation in a fixed cell, 6 runs (cell with vacuum, 4 steps): from 21 s (15 atoms, 81 k-points) to 3.4 min (40 atoms, 30 k-points) on 16 vCPUs (Intel Xeon), summing to 9.1 min.", "r²SCAN single point, 9 runs: from 25 s (15 atoms, 169 k-points, cell with vacuum) to 2.1 min (50 atoms, 45 k-points, cell with vacuum) on 16 vCPUs (Intel Xeon), summing to 11 min.", "r²SCAN single point, 3 runs (5 atoms): from 99 s (1,701 k-points) to 4.2 min (1,664 k-points) on 4 vCPUs (Intel Xeon), summing to 8.5 min.", "Together these used 7.0 vCPU-hours.", "These runs were for 6 cuts of its faces together."]}}